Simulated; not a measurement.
{"formula": "LaB6", "space_group": "Pm-3m", "property": "the elastic constants, and the bulk, shear and Young's moduli", "method": {"name": "small strains, starting from the crystal as relaxed in SCAN", "program": "VASP 6.6.1", "run_in": "SCAN", "as_run": ["VASP strained the relaxed crystal, in SCAN."], "in_general": "The cell is strained slightly along each independent direction, its atoms are relaxed, and the elastic constants are read from the stresses, in the ground state's own method and magnetic order. The moduli are Hill's means for a dense polycrystal at 0 K. They say how a perfect crystal gives at first, and nothing of when it yields or breaks. Our DFT code, VASP or ABINIT gives the forces and stresses, and our own scripts fit the constants to them. Outside our DFT code they also relax the atoms, and they correct VASP's stress for its cutoff."}, "notes": ["VASP strained the relaxed crystal, in SCAN."], "values": {"bulk_modulus_in_GPa": 182, "shear_modulus_in_GPa": 138, "Young's_modulus_in_GPa": 330}, "structure": {"cell": {"a": 4.143}, "sites": [["La", "1a", 0, 0, 0], ["B", "6f", 0.1999, 0.5, 0.5]], "relaxed_in": "SCAN", "starting_structure": "a measured one from the Crystallography Open Database"}, "notes_on_the_results": {"notes": ["Elastic constants in GPa (atoms relaxed under strains of about 2%): C₁₁ = 497, C₁₂ = 24.8, C₄₄ = 94.3.", "A polycrystal, by Hill's mean: bulk modulus 182 GPa, shear modulus 138 GPa, Young's modulus 330 GPa, Poisson's ratio 0.20."]}, "run_times": {"this_calculation": ["The learned potential PET-OMat, finite-difference Hessian to precondition DFT's relaxation, 2 runs (7 atoms): 9 s each on 4 vCPUs (Intel Xeon).", "VASP, SCAN relaxation in a fixed cell for the elastic constants, 2 runs (7 atoms, 16×16×16 k-mesh, 3 steps): 4.5 to 5.0 min each on 16 vCPUs (AMD EPYC).", "Together these used 2.6 vCPU-hours."]}}